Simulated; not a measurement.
{"formula": "W2N", "space_group": "P6_3/mmc", "property": "Bader charges", "method": {"name": "r²SCAN, with Bader's analysis of the density", "program": "our DFT code", "known_error": "In our tests on over 100 crystals, our DFT code's and VASP's mean charges of an element differed by 0.01 e in the median, and by about 0.3 e at most, in perchlorates, where our DFT code's match a calculation with all the electrons."}, "notes": ["A Bader charge is not an oxidation state: in a salt it's usually smaller, and in an alloy it also counts how the atoms share the space.", "Our own script averages the atoms' charges, and gives any maximum of the density on a bond between two like atoms of a non-metal or metalloid to those atoms.", "Electrons between the atoms, as in an electride, count as an atom's unless the density has a maximum there.", "The values leave out spin–orbit coupling."], "structure": {"cell": {"a": 2.85, "c": 10.33}, "sites": [["W", "4f", "1/3", "2/3", 0.6118], ["N", "2c", "1/3", "2/3", 0.25]], "relaxed_in": "r²SCAN", "starting_structure": "a calculated one from the Alexandria database"}, "values": {"mean_charges_e": {"W": 0.75, "N": -1.5}, "mean_basin_volumes_Å3": {"W": 13.7, "N": 8.9}}, "ground_state": {"method": "r²SCAN", "program": "our DFT code", "energy_above_hull_meV_per_atom": 72, "magnetic_order": "none"}, "run_times": {"this_property": ["Our DFT code, r²SCAN single point with Bader charges (6 atoms, 1,445 k-points): 7 s on 4 vCPUs (AMD EPYC)."]}}